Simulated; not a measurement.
{"formula": "La3CuSiS7", "space_group": "P6_3", "property": "piezoelectric response", "method": {"name": "r²SCAN, from the Berry phases and stresses of strained cells, the Born charges and the vibrations at Γ, at 0 K", "program": "dft", "known_error": "In our tests of r²SCAN on three crystals like wurtzite, d₃₃ was 2 to 20% from the measured one, and a soft crystal's coefficients, or those whose electrons' and atoms' parts largely cancel, can be much further off."}, "notes": ["The coefficients are the independent ones of one domain, in Voigt's notation, with x along a and y in the plane of a and b. e is for a held strain, and d for a free crystal.", "The remaining notes are on the crystal's structure and ground state.", "r²SCAN puts Cu's and Ag's filled d levels too high, so such a compound's gap is typically 0.6 to 1.1 eV too narrow, and can close."], "values": {"largest_longitudinal_e_C_per_m2": 0.46, "largest_longitudinal_d_pC_per_N": 9.2, "largest_shear_d_pC_per_N": 12.4, "size_of_hydrostatic_d_pC_per_N": 1.3, "largest_longitudinal_g_mV_m_per_N": 62.2, "largest_thickness_coupling_k2_percent": 1.5, "largest_shear_thickness_coupling_k2_percent": 3.2, "largest_clamped_film_e31f_C_per_m2": 0.6, "largest_harvesting_figure_GPa": 2.6, "e_C_per_m2": {"e14": 0.05, "e15": 0.2, "e31": 0.4, "e33": -0.46}, "d_pC_per_N": {"d14": 1.4, "d15": 5.8, "d31": 5.3, "d33": -9.2}, "elastic_constants_GPa": {"C11": 116, "C12": 39.8, "C13": 46.1, "C33": 102, "C44": 34.9}}, "structure": {"cell": {"a": 10.358, "c": 5.851}, "sites": [["La", "6c", 0.1233, 0.3568, 0], ["Cu", "2a", 0, 0, 0.0223], ["Si", "2b", "1/3", "2/3", 0.4138], ["S", "2b", "1/3", "2/3", 0.7732], ["S", "6c", 0.0843, 0.2466, 0.5135], ["S", "6c", 0.1161, 0.5899, 0.2752]], "relaxed_in": "r²SCAN", "starting_structure": "a calculated one from the Materials Project"}, "ground_state": {"method": "r²SCAN", "program": "dft", "energy_above_hull_meV_per_atom": 0, "magnetic_order": "none"}, "notes_on_the_results": {"notes": ["The longitudinal e is largest in size along c, at −0.46 C/m². Of that, −0.18 comes from the electrons with the atoms held, and −0.28 from the atoms' shifts, to which the vibration at 174 cm⁻¹ (63% S and 29% La, by kinetic energy) gives −0.34.", "A plate's most nearly longitudinal thickness vibration has a coupling k² of up to 1.5%, with the plate's normal along c. Along it, the static permittivity with the cell held is 15.8, and the stiffness against stretching is 102 GPa. A shear thickness vibration's k² is up to 3.2%, with the normal along any direction 32° from c. Its motion is along (x, y, z) = (0.82, −0.02, −0.57) if the normal lies between x and z, with an e of 0.38 C/m² in size and a stiffness at zero field of 32.0 GPa. The static permittivity along that normal is 15.3.", "In a film that its substrate holds in the plane, the transverse coefficient e₃₁,f, which is the charge on its faces for a stretch in the plane, is up to 0.60 C/m² in size, with the film's normal along c. With that normal, e₃₁,f is +0.60 C/m² for any stretch in the plane. Of the +0.60, +0.15 comes from the electrons with the atoms held, and +0.45 from the atoms' shifts, to which the vibration at 54 cm⁻¹ (82% La and 14% S, by kinetic energy) gives +0.24. The harvesting figure e₃₁,f²/ε is up to 2.6 GPa, with the normal along c, where the film's relative permittivity is 16.1.", "In size, the largest longitudinal d is 9.2 pC/N, along c. The largest voltage coefficient g of a plate with electrodes on its faces, which is d over the free crystal's permittivity, both along its normal, is 62.2 mV m/N, along c. The largest shear coefficient of any cut is 12.4 pC/N in size, with the field along any direction 32° from c, and the shear in a plane that contains the field. The hydrostatic coefficient, which is the polarisation that an equal pressure on all sides gives, is 1.3 pC/N in size. For a field along the polar axis, in whichever sense gives the larger result, the least of the three principal strain coefficients is −5.3 pC/N."]}, "run_times": {"this_property": ["r²SCAN DFPT Γ-point phonons, permittivity and Born charges with their ground state (24 atoms, 45 k-points, further k-points of its own for the field's response): 2.7 min on 16 vCPUs (AMD EPYC).", "r²SCAN single point with Berry-phase polarisation, 3 runs (24 atoms, 45 k-points): 2.1 to 2.2 min each on 4 vCPUs (AMD EPYC), summing to 6.5 min.", "r²SCAN single point with Berry-phase polarisation, 2 runs (24 atoms, 45 k-points): 87 s to 1.9 min each on 16 vCPUs (AMD EPYC).", "Together these used 2.0 vCPU-hours."]}}